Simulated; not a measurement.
{"formula": "MnSiO3", "space_group": "P2_1/c", "property": "a calculation that gave no result", "of": {"calculation": "a search for hops corrected by DFT", "settings": {"ion": "Mn", "by": "vacancy", "directions": 1}}, "method": {"name": "a search for hops corrected by DFT, for the crystal as relaxed in r²SCAN+U (U = 1.7 eV on Mn)", "program": "UPET 0.3.1, and the DFT code"}, "notes": ["The remaining notes are on the crystal's structure and ground state.", "The measured crystal that matches it was made under high pressure, and may be only metastable at normal pressure.", "In our tests on oxides of divalent Mn or Ni, the gap in r²SCAN with a U was mostly too narrow, by up to 1.8 eV.", "r²SCAN+U can choose the wrong magnetic order, or give one to a crystal that really has none."], "structure": {"cell": {"a": 9.616, "b": 9.234, "c": 5.318, "beta": 102.89}, "sites": [["Mn", "4e", 0.2481, 0.0122, 0.4797], ["Mn", "4e", 0.249, 0.649, 0.4836], ["Si", "4e", 0.0505, 0.1653, 0.8004], ["Si", "4e", 0.4552, 0.1628, 0.2414], ["O", "4e", 0.1013, 0.213, 0.1081], ["O", "4e", 0.1225, 0.6593, 0.77], ["O", "4e", 0.1297, 0.0182, 0.7548], ["O", "4e", 0.3722, 0.6615, 0.1945], ["O", "4e", 0.3801, 0.0071, 0.2187], ["O", "4e", 0.3968, 0.2404, 0.4792]], "relaxed_in": "r²SCAN+U (U = 1.7 eV on Mn)", "starting_structure": "a measured one from the Crystallography Open Database"}, "ground_state": {"method": "r²SCAN+U", "program": "dft", "energy_above_hull_meV_per_atom": 0, "magnetic_order": "antiferromagnetic"}, "notes_on_the_results": {"notes": ["No barrier is given for Mn by vacancies, since DFT didn't settle the saddle in 10 steps from the learned potential's structure. The search ran in the learned potential PET-OMat, in a supercell of 80 atoms that repeats every 9.9 Å, with the crystal's lattice held. The vacancy is made by removing Mn²⁺, against a uniform background charge. As the potential relaxes it, without DFT, the vacancy is lowest at Mn1. It is 0.58 eV higher at Mn2. Energies are counted from the vacancy's lowest form, and the potential's values, with the same correction for the cell's size, are in brackets. Those values and all of the potential's other figures below come from structures that the potential relaxed and DFT didn't. The vacancy's hops calculated in r²SCAN+U are one from Mn1 to Mn2, of 3.03 Å in the bc plane, with its saddle at 0.81 eV (0.83); one from Mn1 to Mn2, of 3.06 Å in the bc plane, at 1.23 eV (0.84). DFT's steps broke off before they had settled the saddle at 1.23 eV, so that energy is only the last step's, and is no result. The potential's own energies, on structures that it relaxed and DFT didn't, give 0.84 eV. Taken as they stand, DFT's give a path along c at 1.23 eV, which includes −0.17 eV for the cell's size, from structures that the potential relaxed and DFT didn't. That figure comes from a run that broke down, so it is no result. For such a defect a potential can be much farther from DFT than for a simple ion in a salt. In the supercell the potential has 1.02 eV for the saddle that limits its own easiest path, and on the same structures, with no atom moved, a second potential, MACE-MPA-0, has 0.96 eV."]}, "run_times": {"this_calculation": ["The learned potential PET-OMat, relaxations and nudged elastic bands for a vacancy's hops, then single points of the smaller cell in MACE-MPA-0 (79 atoms, at least 9 paths, minima and saddles relaxed again with 319 atoms): 30 min on 16 vCPUs (AMD EPYC).", "The learned potential PET-OMat, finite-difference Hessian to precondition DFT's steps, 3 runs (79 atoms): 57 to 66 s each on 4 vCPUs (AMD EPYC), summing to 3.1 min.", "r²SCAN+U single point, 21 runs (79 atoms, 1 k-point, spin-polarised, charged cell): 35 to 53 s each on 4 vCPUs (AMD EPYC), summing to 15 min.", "Together these used 9.1 vCPU-hours."]}}